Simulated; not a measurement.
{"formula": "CaSi", "space_group": "Cmcm", "property": "electric field gradients and quadrupole couplings", "method": {"name": "r²SCAN", "program": "dft", "known_error": "In our tests on 74 crystals, 83 quadrupole couplings of various elements lay typically 10% from the measured ones, and within 25% four times in five, though small ones can be far off."}, "notes": ["The gradients are for atoms at rest. Vzz is the tensor's principal value of largest size. A coupling is the size of eQVzz/h, for the isotope's tabulated quadrupole moment Q (Stone, IAEA, INDC(NDS)-0833, 2021). A site's number counts its element's sites in the structure's order.", "The remaining notes are on the crystal's structure and ground state.", "A crystal with this formula and space group has been made, but this one began from another, predicted structure, and needn't have the same arrangement of atoms."], "caution": "Some of these results are doubtful; see the notes after them.", "values": {"sites": {"Ca1": {"Vzz_1e21_V_per_m2": 1.91, "asymmetry": 0.02, "Vzz_axis": "along b", "isotope": "43Ca", "quadrupole_coupling_size_MHz": 1.88, "highest_NQR_line_MHz": 0.403}, "Ca2": {"Vzz_1e21_V_per_m2": 1.28, "asymmetry": 0.03, "Vzz_axis": "along a", "isotope": "43Ca", "quadrupole_coupling_size_MHz": 1.26, "highest_NQR_line_MHz": 0.27}, "Si": {"Vzz_1e21_V_per_m2": 2.87, "asymmetry": 0.76}}}, "structure": {"cell": {"a": 4.543, "b": 13.058, "c": 6.415}, "sites": [["Ca", "4c", 0, 0.0468, 0.25], ["Ca", "4c", 0, 0.775, 0.25], ["Si", "8f", 0, 0.4094, 0.0629]], "relaxed_in": "r²SCAN", "starting_structure": "a calculated one from the Alexandria database"}, "ground_state": {"method": "r²SCAN", "program": "dft", "energy_above_hull_meV_per_atom": 22, "magnetic_order": "none"}, "notes_on_the_results": {"notes": ["At Si, a coarser mesh of k-points may change the gradient by up to a quarter, or by 0.04 × 10²¹ V/m² where it is small.", "The remaining notes are on the crystal's structure and ground state.", "The crystal lies 22 meV per atom above another structure of this formula, a measured one (COD 1537395) in space group Cmcm too but with its atoms arranged differently."]}, "run_times": {"this_property": ["r²SCAN single point with electric field gradients, 2 runs (8 atoms): 11 s (2,376 k-points) and 11 s (1,050 k-points) on 16 vCPUs."]}}